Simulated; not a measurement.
{"formula": "Sb3AsS6", "space_group": "Cmc2_1", "property": "Bader charges", "method": {"name": "r²SCAN+rVV10, with Bader's analysis of the density", "program": "our DFT code", "known_error": "In our tests on over 100 crystals, our DFT code's and VASP's mean charges of an element differed by 0.01 e in the median, and by about 0.3 e at most, in perchlorates, where our DFT code's match a calculation with all the electrons."}, "notes": ["Sites are numbered by element in the order of the structure's list, and are given only where an element's atoms differ by 0.05 e or more.", "A Bader charge is not an oxidation state: in a salt it's usually smaller, and in an alloy it also counts how the atoms share the space.", "Our own script averages the atoms' charges, and gives any maximum of the density on a bond between two like atoms of a non-metal or metalloid to those atoms.", "The values leave out spin–orbit coupling.", "The remaining notes are on the crystal's structure and ground state.", "The gap in r²SCAN+rVV10 is typically 20 to 30% too narrow, by our tests."], "caution": "The crystal's structure or ground state is in some doubt; see the notes after the results.", "values": {"mean_charges_e": {"Sb": 1.28, "As": 0.91, "S": -0.79}, "charges_of_unlike_sites_e": {"S1": -0.79, "S2": -0.79, "S3": -0.74, "S4": -0.84}, "mean_basin_volumes_Å3": {"Sb": 24.9, "As": 20.4, "S": 28.9}}, "structure": {"cell": {"a": 10.45, "b": 15.54, "c": 6.658}, "sites": [["Sb", "4a", 0, 0.1093, 0], ["Sb", "8b", 0.1907, 0.3799, 0.103], ["As", "4a", 0, 0.3273, 0.529], ["S", "4a", 0, 0.2544, 0.8337], ["S", "4a", 0, 0.4619, 0.2236], ["S", "8b", 0.1625, 0.2635, 0.3622], ["S", "8b", 0.17, 0.029, 0.8213]], "relaxed_in": "r²SCAN+rVV10", "starting_structure": "a calculated one from the Alexandria database"}, "ground_state": {"method": "r²SCAN+rVV10", "program": "our DFT code", "energy_above_hull_meV_per_atom": 102, "magnetic_order": "none"}, "notes_on_the_results": {"notes": ["The remaining notes are on the crystal's structure and ground state.", "The crystal's relaxation moved far from the starting structure.", "Another structure of this formula, one from the Materials Project in space group Pmc2_1, whose strongest bonds, judged by their lengths, form chains, lies 82 meV per atom below the crystal."]}, "run_times": {"this_property": ["Our DFT code, r²SCAN+rVV10 single point with Bader charges (20 atoms, 72 k-points): 23 s on 16 vCPUs (AMD EPYC)."]}}